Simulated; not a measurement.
{"material": "amorphous SiO₂/largely crystalline HfO₂ with an oxide layer of 50% Ba and 50% Y", "family": "dipole layers between amorphous silica and largely crystalline hafnia", "design": {"dopant": "Y", "codopant": "Ba", "share": 50}, "added_cations_1e14_per_cm2": {"Ba": 3.63, "Y": 3.63}, "method": "Learned potentials made this structure. NEP89 quenched the two films, and PET-MAD relaxed them, and then, with every mass set to 25 u, melted the middle of the stack at 5000 K, held it at 3200 K for 4.5 ps, cooled it to 1400 K in 9 ps and then to 100 K, and relaxed it. r²SCAN at 500 eV (PAW, Γ point, dipole correction) then relaxed it for up to 12 steps, towards 0.12 eV/Å. Atoms tagged 0 stayed where the potentials put them, and those tagged 2 moved as one body. The undoped stacks' and crystalline oxides' values were calculated beforehand in the DFT code, with the same PAW files. A threshold shift is the vacuum step of a blank, which is the same stack with a layer of HfO₂, less this stack's.", "check_against_measurements": "This method missed its check: for six elements, differences between mean shifts were 0.32 V off, where 0.25 was allowed and predicting no change gives 0.44. That supports a large change's direction, and not its size. The other quantities are unchecked. No measured shift was compared for Ba. Measured with Y alone, in other stacks: −0.14 V for 0.1 nm of its oxide, and −0.22 V for 0.7 nm (Zheng et al., IEEE Transactions on Electron Devices, 2022).", "limits": "There is no silicon channel, gate metal or fixed charge, and the layer was put at the interface by hand. The potentials have no explicit long-range electrostatics. PET-MAD's energies favour large dipoles more than r²SCAN's do, so it probably exaggerates differences between layers. The slab's free faces can set its gap. The melt's height is fixed by an assumed volume for each oxide, which the added thickness mostly repeats.", "note": "This is one small glass. Its step scatters from glass to glass by 0.6 to 1.2 V, depending on the layer, so only the mean of many is a prediction. A state's shares are as the DFT code divides it among the atoms, and another division would give other shares.", "zero_of_the_shifts": "The blank only adds HfO₂ to HfO₂, which should shift nothing, yet its vacuum step lies 0.26 ± 0.05 V from that of the stack with no layer, for an unknown cause. So the zero of these shifts is unsure by about that much, and those from the blank were mostly more negative than the measured ones.", "threshold_shift_of_all_cells_V": {"mean": -1.091, "standard_error": 0.063, "cells": 128, "mean_from_the_stack_with_no_layer": -0.827}, "r2SCAN": {"vacuum_step_hafnia_less_silica_eV": -0.092, "slab_gap_eV": 3.776, "highest_filled_state_shares": {"O": 0.93, "Si": 0.01, "Hf": 0.02, "Y": 0.03, "Ba": 0.01}, "lowest_empty_state_shares": {"O": 0.69, "Si": 0.26, "Hf": 0.0, "Y": 0.02, "Ba": 0.03}, "threshold_shift_V": -1.33, "largest_force_left_eV_per_angstrom": 0.086, "dopants": {"Ba": {"effective_coordination_number": 4.94, "oxygen_bond_angstrom": 2.77, "share_of_its_oxygens_on_Si": 0.71, "share_of_its_oxygens_on_Hf": 0.33}, "Y": {"effective_coordination_number": 4.33, "oxygen_bond_angstrom": 2.213, "share_of_its_oxygens_on_Si": 0.36, "share_of_its_oxygens_on_Hf": 0.5}}, "Si_O_Si_bridges": 41, "oxygens_on_one_Si": 14, "O_O_bonds": 0}, "structure_from_the_learned_potentials": {"cell_angstrom": [10.5, 10.5, 30.0], "elements": "O O Si O O O O O O Si Si O Si Si Si O O O Si O O O Si O O O Si Si O O Si O O O Si O Si O O Si O O O O O Si O Si O Si Si O O Si Si Si O O O O O Si O O O O Si Si O O O O Hf Hf O Hf O O Hf O Hf O O Hf Hf O Hf O Hf O O O O O O Hf O O O O O Hf O Hf O O Hf Hf O O Hf O O O O O O O O O Hf O O O O Hf O O Hf Hf Hf O O Hf O Hf Hf O O O O O Hf O O O Y O O O Ba Y O Ba O Y Ba Y O O Ba O", "tags": "100001000111110101000100000111101001000111011101100111001001000100101010111212121111222121222211111122111121212122212122121122121111222222221122111111111111111111", "positions_angstrom": [[5.263, 4.503, 10.404], [2.27, 1.735, 8.607], [4.449, 5.534, 6.409], [8.019, 7.15, 5.417], [8.524, 3.012, 6.641], [0.47, 4.82, 10.725], [5.318, 6.712, 5.668], [0.569, 9.319, 8.857], [6.514, 10.289, 7.907], [3.046, 1.473, 9.993], [10.172, 8.564, 11.845], [5.619, 8.758, 9.84], [9.992, 5.256, 15.968], [0.679, 1.041, 11.845], [6.81, 8.898, 8.724], [10.481, 4.517, 17.35], [5.598, 1.404, 6.044], [8.306, 9.047, 9.354], [6.651, 0.181, 6.309], [6.735, 7.722, 7.615], [9.37, 0.597, 8.06], [6.038, 4.273, 17.242], [8.494, 4.187, 7.754], [1.124, 5.967, 8.532], [9.398, 8.479, 7.108], [2.342, 7.92, 7.386], [1.857, 1.486, 7.019], [9.917, 3.614, 10.371], [3.464, 2.936, 10.502], [2.297, 6.614, 10.927], [7.521, 3.311, 12.198], [7.057, 4.287, 8.454], [3.265, 6.979, 13.394], [2.818, 5.676, 6.315], [5.484, 4.293, 8.799], [8.55, 4.616, 15.524], [4.62, 2.615, 6.542], [8.17, 0.663, 5.872], [8.886, 5.684, 7.338], [4.26, 9.568, 10.203], [10.265, 10.212, 11.592], [4.475, 0.671, 10.411], [1.88, 10.378, 6.787], [8.791, 8.316, 12.541], [0.043, 2.254, 10.946], [0.903, 6.282, 10.126], [4.791, 5.529, 8.005], [2.585, 7.692, 12.158], [3.564, 8.868, 11.501], [1.972, 9.331, 8.021], [1.638, 6.504, 7.066], [8.576, 3.952, 11.163], [1.162, 1.486, 13.304], [4.897, 3.151, 11.341], [9.27, 1.555, 6.737], [6.573, 7.714, 5.995], [10.381, 7.465, 10.565], [0.367, 1.914, 6.46], [4.869, 4.063, 5.81], [6.394, 2.482, 11.323], [4.868, 2.918, 8.143], [9.285, 6.987, 6.455], [3.149, 9.836, 9.013], [6.856, 4.527, 13.043], [9.59, 3.572, 8.782], [6.321, 9.27, 5.522], [4.546, 4.311, 16.469], [9.541, 9.507, 8.364], [2.116, 0.729, 11.099], [3.066, 2.214, 6.222], [1.14, 8.314, 12.637], [0.346, 6.641, 6.064], [4.962, 2.299, 20.487], [8.403, 2.625, 20.548], [10.127, 1.048, 20.914], [3.128, 0.721, 23.046], [6.429, 8.816, 20.412], [8.378, 9.813, 22.567], [4.826, 7.661, 20.653], [6.627, 7.408, 24.58], [10.08, 0.102, 18.802], [5.616, 10.195, 13.138], [4.508, 3.945, 19.422], [6.83, 10.439, 19.223], [10.128, 5.969, 23.057], [3.124, 4.595, 24.531], [8.381, 3.304, 24.154], [5.132, 4.689, 14.991], [4.879, 8.556, 24.151], [6.657, 6.272, 20.956], [1.379, 7.085, 22.765], [4.877, 1.84, 22.76], [4.878, 7.087, 22.762], [3.126, 9.845, 24.514], [10.035, 6.572, 20.786], [8.182, 7.59, 20.378], [1.059, 1.474, 18.649], [1.453, 6.573, 18.917], [0.616, 9.165, 19.618], [7.865, 6.696, 18.667], [10.126, 7.407, 24.58], [3.128, 5.968, 23.057], [3.121, 1.568, 20.974], [1.289, 2.258, 20.456], [4.938, 6.552, 19.006], [6.66, 1.092, 20.998], [6.627, 5.971, 23.054], [6.927, 3.688, 14.946], [10.132, 2.155, 24.574], [5.159, 1.161, 18.881], [8.378, 8.559, 24.152], [4.311, 2.829, 12.815], [8.383, 4.563, 22.574], [1.382, 1.839, 22.755], [1.374, 9.811, 22.567], [8.456, 4.236, 19.177], [6.63, 9.851, 24.523], [3.264, 8.76, 20.34], [4.884, 9.812, 22.568], [10.133, 4.597, 24.532], [1.536, 7.814, 20.551], [3.128, 2.151, 24.58], [6.503, 1.772, 15.394], [3.822, 2.86, 16.468], [4.874, 4.561, 22.575], [4.878, 3.304, 24.156], [8.342, 1.351, 18.964], [6.629, 4.598, 24.525], [3.182, 5.382, 19.043], [6.543, 5.018, 19.132], [10.393, 5.004, 19.287], [3.146, 6.244, 20.971], [8.377, 7.088, 22.763], [10.13, 0.72, 23.047], [6.628, 2.158, 24.576], [1.378, 8.555, 24.152], [6.628, 0.722, 23.049], [3.131, 7.405, 24.583], [10.128, 9.849, 24.522], [8.38, 1.839, 22.761], [10.205, 3.561, 20.744], [6.606, 3.549, 20.605], [1.381, 3.304, 24.153], [1.378, 4.56, 22.572], [3.448, 5.412, 16.997], [8.547, 9.196, 19.174], [3.729, 0.629, 13.266], [3.361, 0.256, 15.309], [8.084, 2.368, 13.381], [9.888, 6.865, 16.227], [1.896, 7.411, 15.86], [4.947, 0.908, 16.653], [6.464, 9.854, 17.395], [6.512, 7.324, 13.232], [7.508, 8.808, 14.996], [7.413, 0.195, 14.012], [1.267, 2.069, 16.132], [8.378, 8.439, 16.883], [0.718, 4.967, 14.92], [1.734, 4.012, 19.462], [2.224, 4.434, 13.015], [9.942, 10.056, 16.916]]}, "structure_after_r2SCAN": {"cell_angstrom": [10.5, 10.5, 30.0], "elements": "O O Si O O O O O O Si Si O Si Si Si O O O Si O O O Si O O O Si Si O O Si O O O Si O Si O O Si O O O O O Si O Si O Si Si O O Si Si Si O O O O O Si O O O O Si Si O O O O Hf Hf O Hf O O Hf O Hf O O Hf Hf O Hf O Hf O O O O O O Hf O O O O O Hf O Hf O O Hf Hf O O Hf O O O O O O O O O Hf O O O O Hf O O Hf Hf Hf O O Hf O Hf Hf O O O O O Hf O O O Y O O O Ba Y O Ba O Y Ba Y O O Ba O", "tags": "100001000111110101000100000111101001000111011101100111001001000100101010111212121111222121222211111122111121212122212122121122121111222222221122111111111111111111", "positions_angstrom": [[5.255, 4.483, 10.399], [2.27, 1.735, 8.607], [4.449, 5.534, 6.409], [8.019, 7.15, 5.417], [8.524, 3.012, 6.641], [0.503, 4.77, 10.717], [5.318, 6.712, 5.668], [0.569, 9.319, 8.857], [6.514, 10.289, 7.907], [3.04, 1.47, 9.992], [10.139, 8.525, 11.81], [5.613, 8.744, 9.827], [9.802, 5.125, 15.77], [0.638, 0.987, 11.785], [6.81, 8.898, 8.724], [10.274, 4.313, 17.119], [5.598, 1.404, 6.044], [8.305, 9.045, 9.347], [6.651, 0.181, 6.309], [6.735, 7.722, 7.615], [9.37, 0.597, 8.06], [5.835, 4.164, 16.97], [8.494, 4.187, 7.754], [1.124, 5.967, 8.532], [9.398, 8.479, 7.108], [2.342, 7.92, 7.386], [1.857, 1.486, 7.019], [9.935, 3.583, 10.37], [3.462, 2.93, 10.489], [2.3, 6.609, 10.893], [7.5, 3.191, 12.106], [7.057, 4.287, 8.454], [3.269, 6.986, 13.354], [2.818, 5.676, 6.315], [5.484, 4.293, 8.799], [8.367, 4.484, 15.307], [4.62, 2.615, 6.542], [8.17, 0.663, 5.872], [8.886, 5.684, 7.338], [4.26, 9.564, 10.199], [10.262, 10.15, 11.472], [4.471, 0.667, 10.382], [1.88, 10.378, 6.787], [8.757, 8.324, 12.519], [0.027, 2.181, 10.857], [0.9, 6.238, 10.133], [4.791, 5.529, 8.005], [2.556, 7.677, 12.129], [3.516, 8.866, 11.465], [1.972, 9.331, 8.021], [1.638, 6.504, 7.066], [8.607, 3.917, 11.185], [1.066, 1.384, 13.266], [4.932, 3.074, 11.289], [9.27, 1.555, 6.737], [6.573, 7.714, 5.995], [10.348, 7.403, 10.548], [0.367, 1.914, 6.46], [4.869, 4.063, 5.81], [6.423, 2.407, 11.127], [4.868, 2.918, 8.143], [9.285, 6.987, 6.455], [3.149, 9.836, 9.013], [6.709, 4.365, 12.903], [9.59, 3.572, 8.782], [6.321, 9.27, 5.522], [4.328, 4.223, 16.236], [9.541, 9.507, 8.364], [2.115, 0.716, 11.089], [3.066, 2.214, 6.222], [1.109, 8.283, 12.605], [0.346, 6.641, 6.064], [4.727, 2.181, 20.288], [8.168, 2.484, 20.323], [9.879, 0.914, 20.685], [2.886, 0.557, 22.81], [6.186, 8.67, 20.216], [8.136, 9.649, 22.332], [4.581, 7.515, 20.426], [6.384, 7.244, 24.345], [9.844, -0.044, 18.607], [5.559, 10.062, 12.976], [4.294, 3.813, 19.172], [6.59, 10.297, 19.032], [9.885, 5.804, 22.822], [2.882, 4.43, 24.295], [8.139, 3.14, 23.918], [4.89, 4.601, 14.748], [4.637, 8.392, 23.916], [6.417, 6.122, 20.728], [1.137, 6.921, 22.529], [4.634, 1.675, 22.525], [4.636, 6.923, 22.527], [2.884, 9.681, 24.278], [9.8, 6.404, 20.554], [7.944, 7.454, 20.186], [0.836, 1.31, 18.452], [1.217, 6.44, 18.665], [0.324, 9.004, 19.472], [7.629, 6.568, 18.472], [9.884, 7.243, 24.344], [2.886, 5.804, 22.822], [2.885, 1.438, 20.744], [1.054, 2.127, 20.244], [4.715, 6.41, 18.783], [6.424, 0.965, 20.776], [6.385, 5.807, 22.819], [6.71, 3.559, 14.817], [9.89, 1.99, 24.338], [4.926, 1.045, 18.69], [8.136, 8.394, 23.916], [4.385, 2.651, 12.751], [8.141, 4.399, 22.339], [1.14, 1.674, 22.52], [1.131, 9.646, 22.331], [8.217, 4.084, 18.936], [6.388, 9.686, 24.288], [3.014, 8.584, 20.028], [4.641, 9.647, 22.332], [9.89, 4.433, 24.296], [1.292, 7.648, 20.333], [2.886, 1.987, 24.345], [6.324, 1.633, 15.234], [3.609, 2.77, 16.202], [4.631, 4.397, 22.339], [4.635, 3.14, 23.92], [8.106, 1.201, 18.734], [6.386, 4.433, 24.29], [2.948, 5.236, 18.808], [6.312, 4.881, 18.93], [10.15, 4.852, 19.047], [2.91, 6.09, 20.735], [8.134, 6.923, 22.527], [9.888, 0.555, 22.812], [6.386, 1.993, 24.341], [1.136, 8.39, 23.916], [6.386, 0.558, 22.813], [2.888, 7.241, 24.348], [9.885, 9.684, 24.287], [8.137, 1.674, 22.525], [9.964, 3.428, 20.509], [6.379, 3.419, 20.387], [1.138, 3.139, 23.918], [1.136, 4.395, 22.336], [3.234, 5.314, 16.768], [8.302, 9.063, 18.992], [3.674, 0.493, 13.164], [3.206, 0.078, 15.169], [8.003, 2.212, 13.276], [9.649, 6.709, 16.128], [1.58, 7.476, 15.826], [4.752, 0.789, 16.5], [6.213, 9.717, 17.209], [6.365, 7.224, 13.12], [7.295, 8.644, 14.872], [7.327, 0.046, 13.917], [1.058, 1.957, 15.938], [8.137, 8.26, 16.75], [0.539, 4.946, 14.73], [1.509, 3.868, 19.239], [2.452, 4.447, 13.199], [9.75, 9.853, 16.73]]}, "run_times": ["melt and quench of 2 cells with the learned potential PET-MAD, 64 runs (162 atoms): 2,029 to 4,530 s each on 4 vCPUs (AMD EPYC, Intel Xeon).", "r²SCAN relaxation, 128 runs (162 atoms): 105 to 1,453 s each on 16 vCPUs (AMD EPYC, Intel Xeon).", "HSE06 single point, 4 runs (162 atoms): 361 to 460 s each on 16 vCPUs (AMD EPYC)."]}